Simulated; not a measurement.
{"film": "Ni", "face": "Ni(111)", "precursor": "Ni(Me-amd)2", "co_reactants": ["(CH3)3CNH2"], "abbreviations": {"HMe-amd": "N,N'-dimethylacetamidine, C4H10N2", "Me-amd": "N,N'-dimethylacetamidinate, C4H9N2"}, "about": "A calculated cycle of thermal atomic layer deposition (ALD), in growth on one face of the film itself, so it says nothing of nucleation on another material. Its values are calculated, and use a measurement only where they say so. The precursor and the process may never have been tried, and volatility wasn't calculated. * marks an adsorbed species, (g) a gas and (s) a solid. Formulas show which atoms are joined, and no multiple bonds.", "caveat": "In rev-vdW-DF2's tests of this slab with Cl, CO and an adatom, a finer k-mesh than the energies' moved an energy of adsorption by up to 0.01 eV (0.8%), a wider cell (where the site was the same) by 0.007 eV (0.4%), and more held layers by 0.01 eV (0.6%), where the percentages are of those energies' mean size. r²SCAN+rVV10 makes the clean slab a stronger magnet than rev-vdW-DF2 does (0.81 μB an atom against 0.65), and can stand apart on it: counted from CH₄ and H₂, it puts a C atom 0.48 eV higher, against at most 0.13 on the pure metals without spin.", "series": ["Thermal ALD on Ni(111) with (CH3)3CNH2, in which the metal's precursor changes", "Thermal ALD on Ni(111) from Ni(Me-amd)2, in which the co-reactant changes", "Thermal ALD from Ni(Me-amd)2 and (CH3)3CNH2, in which the film or its face changes"], "conditions": "Ni(Me-amd)2 at 10 Pa for 2 s, then (CH3)3CNH2 at 100 Pa for 10 s, each followed by 5 s in vacuum.", "method": {"slab": "The slab was cut from the crystal at rev-vdW-DF2's lattice (a = 3.497 Å), and is 6.1 Å thick, with its lowest 50% of atoms held. It's a magnet in rev-vdW-DF2, with up to 0.7 μB on an atom, and the learned potentials that proposed its structures take no spin.", "dft": "Plane-wave PAW DFT in our DFT code. Each adsorbed fragment and each step was calculated alone on a slab about 11 to 14 Å wide. Learned potentials proposed poses and paths, and rev-vdW-DF2 gave the structures and the adsorbates' harmonic vibrations. r²SCAN+rVV10, optB88-vdW and RPBE are single points on those. optB88-vdW is close kin to rev-vdW-DF2, so their agreement shows little. RPBE has no dispersion, and can leave a molecule unbound on those structures, which acts as a false barrier to its landing, so its kinetics means little for bulky precursors.", "network": "The steps were listed by rule: the loss of each ligand, the scissions of small fragments, chosen transfers of H and of ligands, and the ways to volatile products. A step outside that list may be faster. A metal complex or silane that any of our cycles doses is taken only in the pose in which it lands, even where a step makes it on the face. Some have a form that is lower by 0.2 to about 2 eV, so such a step can be far too slow. A larger ligand breaks down only by the one or two routes that a rough search with the learned potential PET-MAD found easiest, and takes H in one order. That choice matters: for one Ru precursor, adding other cycles' carbon fragments cut the growth 7 to 600 times, and the precursor's own deposition thousands of times.", "rates": "Harmonic transition-state theory, on the adsorbates' own modes less a saddle's lowest, with those under 50 cm⁻¹ raised to that, and ideal gases with their full entropy. There's no tunnelling, and equivalent paths count once. Diffusion and a molecule's landing in its adsorbed state are assumed to have no barrier. An atom joins or leaves a solid, with no barrier, as a bare adatom. On a flat face a lone one usually lies well above the solid, so the last ligand may leave more easily at a real step or island. A metal atom can also do so with one of the face's O, as at a kink, and in a further run with one halogen. Either can give etching, which may or may not be real. Where DFT's layers of a compound film's own elements, or of Al or Zn, gather into islands, atoms also pass straight between those and the solids, which can speed etching as well as growth, though a step's values are a lone adatom's. Other atoms first have to leave theirs.", "simulation": "Our own mean-field rate equations, with 15 sites a nm² and nothing fitted to measurements, ran from the clean face for up to 100 cycles. Residues can go on building up for thousands, so even a growth that isn't marked as still changing may later fall, or stop. By-products never return, one with a metal, Si or B but no C or H leaves no faster than its vapour pressure in that functional allows (where it isn't also a reactant, and the calculated solids and 100 Pa of O2 can make it up; RPBE's is often many powers of ten above the others', and can give false etching), and the face keeps its structure. In a cycle, residues stay on top and block the face, and a solid that their chemical potentials favour is only noted. The precursor was also run by itself, on the steps that all its cycles on this face share, and once more with its metal's carbides, nitrides, oxides and phosphides free to grow and one atomic layer of the film within reach. Any carbon of its own can also become graphite, with no barrier, in a third such run, and in no other. In those three its own O, and its N except on a nitride, are crowded as its other fragments are. No other solid has a surface of its own, so the model can miss the growth of an oxide that ends a real window. The cycles ended sooner only where they repeated exactly, or were very slow to integrate. Any others are marked as still changing if their deposit varied by over 5% plus 0.005 atoms a nm² in the last 30, unless they swing. A swing's mean can depend on the time steps. Bare foreign adatoms that are under 1e-20 a site name no solid, unless the face also holds islands of them, or bare carbon chains.", "crowding": "A fragment's binding weakens as in DFT's layers of it, or of one with the same two or more atoms other than H, and steeply beyond the densest, which a small cell can make too sharp for a large ligand. Any other, and NH3, is raised by the layer's spreading pressure times its van der Waals footprint, and if it's volatile by at most its binding. Any attraction in DFT's layers is left out, unless single atoms gather into islands. A gas with a calculated vapour pressure counts as volatile above 1e-4 Pa, a sharp switch that can itself start or stop the growth. Only this cycle's own layers lend their curves, so another cycle on this face may crowd the same fragment differently. A molecule that may lie on top of the layer takes almost no room, so one that evaporates slowly can pile up past a layer. A metal complex's saddle is raised as its reactants are, and any other by the mean of its two sides. There are no hydrogen bonds between unlike species, so NH3 and H2O are hindered too much. In 5678 of our rev-vdW-DF2 calculations of a fragment or a saddle in a layer of another, made after this rule was chosen, the mean rise was 0.52 eV, and 0.80 eV by this rule, whose mean error was 0.50 eV (77% of the rises' mean size). 40% of those layers were of O, CO, Cl or F, and 75% on pure metals. A full layer can jam, since a step's products need their whole size in it, which can give a false lack of growth. Growth can be very sensitive to those sizes: making one residue 7% smaller cut one cycle's a hundredfold, and giving fragments that differ only in H their own sizes, in place of one, moved some onsets by over 200 K, in several functionals alike. The model also assumes that H crowds only H, that bare metal atoms crowd only each other, that a co-reactant's own O, N, halogen, Si, B, Al or Zn species crowd only each other (but for O beside a halide or oxide precursor), and that all the rest crowd each other. In DFT's layers those groups do crowd each other. The assumption stands in for a real layer's defects and for reactions on top of it, so the groups' amounts can add up to more than a real face holds. One further run has a single group. Where a layer was calculated in two cells, and its lone fragment binds more strongly in the wider one than in the narrower, that gain is left out, as is any smaller repulsion."}, "checks_against_measurements": ["This model missed our pass mark against published processes (70% of each outcome right, and temperatures within 50 K, better than guessing their median and 75% in order). So did an earlier version, whose cases guided its changes. It ran at its own doses, on flat faces, and is fitted to no case, but wasn't built blind to any. Growth counted, self-limited or not, at any temperature that the paper tried, unless one foreign solid stayed favoured. The figures are rev-vdW-DF2's. Its new cases are too few for a pass. Of 6 processes that grew the metal, it grew it in 3, but all of those are just old cases with one more dose. In 6 that grew an oxide or a nitride, it grew no metal, but nothing else either. For 7 precursors, its temperatures of decomposition were a mean 219 K from the published ones (42% of the absolute temperature; +162 K with its sign), or 120 K (23%; +40 K) if their carbon can become graphite, against 85 K for guessing their median. Many of the published ones are only upper bounds, and one is disputed. On the old cases, which are no test of the changes, it grew the metal in 19 of the 24 that did (RPBE in 4, and rev-vdW-DF2 in 2 if every adsorbate crowds every other), and wrongly in 3 of the 11 that didn't. It was off by 78 K (16%; +58 K) in 18 lowest reported temperatures of growth, against 47 K for guessing, and by 267 K (50%; +255 K) in 8 of decomposition, or 126 K (24%; +37 K) with graphite, against 86 K. Temperatures outside 50 to 650 °C count as those ends, and without graphite 9 of the 15 precursors didn't decompose below 650 °C. Most of the processes that grew the metal burn the ligands of Ru, Rh or Ir, and none confirms the model's growth from a chloride, or of a silicide or an aluminide.", "The model also missed our pass mark on published processes for Co, Cu, Ni, Pt, W and four nitrides, with no silicide or aluminide among them. They were listed beforehand, but the model was then changed after runs on closely related cycles, and a few weren't calculated. In rev-vdW-DF2 it grew the metal in 13 of 15 that did (7 if every adsorbate crowds every other, and 4 in RPBE), though two of those were only a Cu precursor's own decomposition. The count stayed at 13 until more of nitrogen's steps were added, which made it 14, but that came after these results had been seen, so the gain is no test. It grew the metal in just 2 of 12 more that had been set aside as poorer tests. It grew a conducting nitride in 2 of 10 that did, and only from 450 °C. Of 28 that gave an oxide, another nitride or nothing, it wrongly grew the conductor in 11 (4 with that crowding), and nothing in 14. With O₂ or O₃ as the only co-reactant, all 12 processes of Co, Cu, Ni and W really gave oxides, but it gave the metal in 7. It was off by a mean 122 K (23% of the absolute temperature; +89 K with its sign) in 11 lowest reported temperatures of growth, most of all on the nitrides, against 79 K for guessing their median. In 11 temperatures of decomposition, many only bounds and none on Cu or Ni, it was off by 264 K (51%; +264 K), or 135 K (26%; +84 K) with graphite, against 66 K. Those figures count as 650 °C the 2 that didn't grow below that, and the 7 that didn't decompose (1 with graphite).", "Against the tabulated enthalpies of 26 whole reactions of 12 precursors (halides, carbonyls and RuO₄), for each molecule of precursor, the mean absolute error was 1.57 eV (47% of the mean size) in rev-vdW-DF2, 1.59 (47%) in r²SCAN+rVV10, 1.94 (57%) in optB88-vdW and 1.76 (52%) in RPBE. Every one was too far uphill in every method, so the methods' spread doesn't show this error. VASP repeated three of them in all but RPBE, and was a further 0.05 to 0.36 eV uphill (2% to 13% of the error). In rev-vdW-DF2, 93 differences between them of over 0.3 eV (5.1 on average) were 15% off, and 95% had the right sign. So rev-vdW-DF2 missed our pass mark (0.5 eV and 15%). For 3 that burn two precursors' ligands, the mean absolute error was 5.53 eV (8.9% of the mean size) in rev-vdW-DF2, 4.46 (7.1%) in r²SCAN+rVV10, 5.67 (9.1%) in optB88-vdW and 4.88 (7.8%) in RPBE. So rev-vdW-DF2 missed our pass mark (the same).", "Against 15 barriers of small molecules on Ru, Rh, Ir and NiAl, derived from measurements (three are those of functionals that match molecular beams, one of them RPBE), the mean absolute error was 0.41 eV (46% of the mean size) in rev-vdW-DF2, 0.50 (55%) in r²SCAN+rVV10, 0.35 (39%) in optB88-vdW and 0.16 (18%) in RPBE. On average rev-vdW-DF2 put the 7 from the gas 0.56 eV (77%) too low, the 5 splittings on the surface 0.29 eV (31%) too low and the 3 recombinations 0.28 eV (22%) too high. In rev-vdW-DF2, 29 differences between them of over 0.2 eV (0.87 on average) were 58% off, and 86% had the right sign. So rev-vdW-DF2 missed our pass mark (0.2 eV and 25%, with differences under 50% off and 85% right in sign). RPBE met it. Trends between faces are barely tested. No measured case had a halogen, a precursor or a large ligand, or was on Mo or a silicide.", "Against 9 binding energies of H, O and small molecules on Ru, Rh and Ir, derived from measurements, the mean absolute error was 0.33 eV (29% of the mean size) in rev-vdW-DF2, 0.49 (43%) in r²SCAN+rVV10, 0.33 (29%) in optB88-vdW and 0.29 (25%) in RPBE. In rev-vdW-DF2, all of them were too strong. RPBE's error is mostly that of NH₃ and two alkanes, which it binds too weakly or not at all. In rev-vdW-DF2, 7 differences between them of over 0.2 eV (0.61 on average) were 25% off, and 100% had the right sign. So rev-vdW-DF2 missed our pass mark (0.2 eV and 25%, with differences under 50% off and 85% right in sign). Trends between faces are barely tested. No measured case had a halogen, a precursor or a large ligand, or was on Mo or a compound."], "this_network": {"fragments": 89, "steps": {"with a saddle": 130}, "layers": 12}, "how_steps_are_given": "Each functional's list is the reaction energy and the barrier (electronic, in eV), and log10 of the rate constant per second at 200, 300 and 400 °C. All are for the bare face, and count from reactants that lie apart, so crowding changes them. A rate is the constant times each reactant's coverage, and a landing's is for one site at its dose's pressure. The bonds and the prefactor are rev-vdW-DF2's, and the prefactor goes with the electronic barrier at 300 °C. The lists of fastest steps rank only scissions, chosen transfers and desorption, and not additions or most other reverse steps, which may be faster.", "cycle": {"simulation": "rev-vdW-DF2's at 400 °C", "outcome": "no growth of Ni, with solid C favoured", "route": "A closed route for one unit of film, which doesn't run at any useful rate. It's pieced together from the commonest steps in any of that simulation's cycles, with a preference for taking up a co-reactant and for ordinary by-products.", "net": {"reaction": "Ni(Me-amd)2(g) + 2/5 (CH3)3CNH2(g) → Ni(s) + 16/5 CH3NHCHCH2(g) + 3/5 N2(g)", "electronic energy, and free energy at 200, 300 and 400 °C with each gas at 1 bar, in eV": {"rev-vdW-DF2": [1.07, -0.81, -1.18, -1.55], "r²SCAN+rVV10": [1.3, -0.58, -0.95, -1.32], "optB88-vdW": [1.1, -0.78, -1.15, -1.52], "RPBE": [0.44, -1.44, -1.81, -2.18]}, "agreement": "The functionals agree on the sign at 300 °C, where they differ by up to 0.86 eV, or 68% of its mean size.", "by_other_methods": {"about": "Enthalpy at 298 K, partly from measurement. The gases and the solid's free atoms are in each method, in Gaussians, with rev-vdW-DF2's vibrations. The atoms condense by their elements' measured enthalpies of sublimation (CRC Handbook, 2000), and a compound forms from its elements in rev-vdW-DF2. It has no spin–orbit coupling, whose lowering of a heavy atom would put deposition further downhill. No rate or simulation uses it. Against the tabulated enthalpies of 12 reductions of gaseous halides and oxides by H₂, the mean absolute error was 0.46 eV (20% of the mean size) in ωB97M-V, 0.55 (23%) in ωB97M(2) and 0.35 (15%) in CCSD(T). So ωB97M-V missed our pass mark (0.5 eV and 15%). On the 26 reactions by which the slabs' methods were checked, the mean absolute error was 0.72 eV (21% of the mean size) in ωB97M-V, 0.85 (25%) in ωB97M(2) and 0.32 (9.4%) in CCSD(T). On the 3 that burn ligands, the mean absolute error was 1.68 eV (2.7% of the mean size) in ωB97M-V, 1.68 (2.7%) in ωB97M(2) and 0.32 (2.1%) in CCSD(T) (on the 1 that gave a value). No scored case had Rh or Ir. The double hybrid ωB97M(2) can break down on Ni and Co complexes: it gives 4.0 eV for Ni(CO)4 → Ni + 4 CO, over twice CCSD(T)'s 1.9. No scored case had Co.", "enthalpy_at_25_°C_eV": {"CCSD(T)": 1.18, "ωB97M-V": 0.56, "ωB97M(2)": 1.55}}}, "doses": [{"dose": "Ni(Me-amd)2", "sum": "Ni(Me-amd)2(g) + 22/5 CHCC* → Ni(s) + 16/5 CH3NHCHCH2(g) + 58/15 CCC* + 2/5 N2(g)", "steps": [{"step": "Ni(Me-amd)2(g) → Ni(Me-amd)2*", "rev-vdW-DF2": [-3.37, 0.0, 3.7, 3.7, 3.7], "r²SCAN+rVV10": [-3.81, 0.0, 3.7, 3.7, 3.7], "optB88-vdW": [-3.37, 0.0, 3.7, 3.7, 3.7], "RPBE": [0.29, 0.29, -11.0, -10.4, -9.9]}, {"step": "Ni(Me-amd)2* → Ni(CH3NC(CH3)NCH2)(Me-amd)* + H*", "rev-vdW-DF2": [-0.22, 0.6, 8.1, 9.0, 9.6], "r²SCAN+rVV10": [-0.15, 0.65, 7.5, 8.5, 9.2], "optB88-vdW": [-0.14, 0.7, 7.0, 8.1, 8.9], "RPBE": [-0.05, 0.75, 6.5, 7.7, 8.5], "bonds_at_the_saddle": "C–H 1.52 Å", "log10_prefactor": 14.3}, {"step": "Ni(CH3NC(CH3)NCH2)(Me-amd)* → Ni(Me-amd)* + CH3NC(CH3)NCH2*", "note": "Its top is the highest of several saddles.", "rev-vdW-DF2": [0.31, 0.99, 4.6, 6.4, 7.7], "r²SCAN+rVV10": [0.08, 0.76, 7.0, 8.5, 9.5], "optB88-vdW": [0.18, 0.97, 4.9, 6.7, 7.9], "RPBE": [-0.65, 0.55, 9.3, 10.3, 11.1], "bonds_at_the_saddle": "Ni–N 2.63 Å", "log10_prefactor": 15.2}, {"step": "Ni(Me-amd)* → Ni* + Me-amd*", "rev-vdW-DF2": [0.19, 0.41, 8.8, 9.5, 10.0], "r²SCAN+rVV10": [0.18, 0.51, 7.7, 8.6, 9.3], "optB88-vdW": [0.21, 0.4, 8.9, 9.6, 10.1], "RPBE": [0.19, 0.33, 9.6, 10.2, 10.6], "bonds_at_the_saddle": "Ni–N 3.47 Å", "log10_prefactor": 13.1}, {"step": "Me-amd* → CH3NC(CH3)NCH2* + H*", "rev-vdW-DF2": [-0.19, 0.55, 8.7, 9.5, 10.1], "r²SCAN+rVV10": [-0.1, 0.64, 7.8, 8.7, 9.4], "optB88-vdW": [-0.12, 0.65, 7.6, 8.6, 9.3], "RPBE": [-0.04, 0.69, 7.3, 8.3, 9.1], "bonds_at_the_saddle": "C–H 1.52 Å", "log10_prefactor": 14.4}, {"step": "CH3NC(CH3)NCH2* → CH3NC(CH3)NCH* + H*", "times": "2", "rev-vdW-DF2": [-0.09, 0.57, 8.6, 9.4, 10.0], "r²SCAN+rVV10": [-0.03, 0.6, 8.2, 9.1, 9.8], "optB88-vdW": [0.01, 0.68, 7.4, 8.5, 9.2], "RPBE": [0.04, 0.68, 7.4, 8.5, 9.2], "bonds_at_the_saddle": "C–H 1.62 Å", "log10_prefactor": 14.4}, {"step": "CH3NC(CH3)NCH* → CH3NC(CH3)NC* + H*", "times": "2", "rev-vdW-DF2": [-0.38, 0.49, 9.2, 9.9, 10.4], "r²SCAN+rVV10": [-0.22, 0.64, 7.6, 8.6, 9.3], "optB88-vdW": [-0.38, 0.5, 9.0, 9.8, 10.3], "RPBE": [-0.53, 0.31, 11.1, 11.5, 11.7], "bonds_at_the_saddle": "C–H 1.45 Å", "log10_prefactor": 14.2}, {"step": "CH3NC(CH3)NC* → CH2NC(CH3)NC* + H*", "times": "2", "rev-vdW-DF2": [0.06, 0.78, 5.8, 6.9, 7.8], "r²SCAN+rVV10": [0.16, 0.83, 5.2, 6.5, 7.4], "optB88-vdW": [0.13, 0.89, 4.6, 6.0, 6.9], "RPBE": [0.33, 1.03, 3.2, 4.8, 5.9], "bonds_at_the_saddle": "C–H 1.54 Å", "log10_prefactor": 13.8}, {"step": "CH2NC(CH3)NC* → CHNC(CH3)NC* + H*", "times": "2", "rev-vdW-DF2": [-0.18, 0.5, 9.0, 9.7, 10.2], "r²SCAN+rVV10": [-0.24, 0.44, 9.7, 10.3, 10.7], "optB88-vdW": [-0.07, 0.62, 7.7, 8.7, 9.4], "RPBE": [-0.06, 0.67, 7.2, 8.3, 9.0], "bonds_at_the_saddle": "C–H 1.64 Å", "log10_prefactor": 14.1}, {"step": "CHNC(CH3)NC* → CNC(CH3)NC* + H*", "times": "2", "rev-vdW-DF2": [-0.72, 0.18, 13.0, 13.1, 13.1], "r²SCAN+rVV10": [-0.7, 0.17, 13.0, 13.1, 13.1], "optB88-vdW": [-0.7, 0.22, 12.5, 12.8, 12.9], "RPBE": [-0.85, 0.03, 13.0, 13.1, 13.1], "bonds_at_the_saddle": "C–H 1.44 Å", "log10_prefactor": 14.6}, {"step": "CNC(CH3)NC* → CNC(CH2)NC* + H*", "times": "2", "rev-vdW-DF2": [0.64, 1.73, -4.0, -1.2, 0.9], "r²SCAN+rVV10": [0.63, 1.79, -4.7, -1.7, 0.4], "optB88-vdW": [0.65, 1.74, -4.2, -1.3, 0.8], "RPBE": [0.76, 2.08, -7.8, -4.3, -1.8], "bonds_at_the_saddle": "C–H 1.83 Å", "log10_prefactor": 14.0}, {"step": "CNC(CH2)NC* → CH2CNC* + CN*", "times": "2", "rev-vdW-DF2": [0.76, 1.44, -1.5, 1.1, 2.8], "r²SCAN+rVV10": [0.4, 1.38, -0.8, 1.6, 3.3], "optB88-vdW": [0.84, 1.5, -2.1, 0.6, 2.4], "RPBE": [1.3, 1.95, -6.9, -3.4, -0.9], "bonds_at_the_saddle": "C–N 1.92 Å", "log10_prefactor": 13.8}, {"step": "CHCC* → CCC* + H*", "times": "22/5", "rev-vdW-DF2": [0.37, 1.16, 2.4, 4.3, 5.7], "r²SCAN+rVV10": [0.37, 1.14, 2.6, 4.5, 5.9], "optB88-vdW": [0.42, 1.23, 1.6, 3.7, 5.2], "RPBE": [0.49, 1.29, 1.0, 3.2, 4.8], "bonds_at_the_saddle": "C–H 1.62 Å", "log10_prefactor": 14.6}, {"step": "CCC* → C2* + C*", "times": "8/15", "rev-vdW-DF2": [0.28, 1.41, -1.9, 0.7, 2.5], "r²SCAN+rVV10": [0.24, 1.55, -3.4, -0.5, 1.4], "optB88-vdW": [0.3, 1.46, -2.4, 0.2, 2.1], "RPBE": [0.34, 1.58, -3.7, -0.8, 1.2], "bonds_at_the_saddle": "C–C 1.69 Å", "log10_prefactor": 13.1}, {"step": "CN* → C* + N*", "times": "4/5", "rev-vdW-DF2": [0.42, 1.86, -6.9, -3.5, -1.1], "r²SCAN+rVV10": [0.78, 2.25, -11.0, -6.9, -4.0], "optB88-vdW": [0.45, 1.9, -7.3, -3.9, -1.4], "RPBE": [0.55, 1.95, -7.8, -4.2, -1.7], "bonds_at_the_saddle": "C–N 1.88 Å", "log10_prefactor": 12.9}, {"step": "2 C* → C2*", "times": "2/3", "rev-vdW-DF2": [-0.36, 1.11, 1.7, 3.7, 5.2], "r²SCAN+rVV10": [-0.66, 1.13, 1.5, 3.5, 5.0], "optB88-vdW": [-0.37, 1.12, 1.6, 3.6, 5.1], "RPBE": [-0.51, 1.05, 2.4, 4.3, 5.6], "bonds_at_the_saddle": "C–C 2.00 Å", "log10_prefactor": 13.5}, {"step": "C2* + H* → CHC*", "times": "6/5", "rev-vdW-DF2": [-0.51, 0.79, 5.5, 6.9, 7.9], "r²SCAN+rVV10": [-0.42, 0.86, 4.7, 6.3, 7.4], "optB88-vdW": [-0.53, 0.82, 5.1, 6.6, 7.6], "RPBE": [-0.57, 0.78, 5.6, 7.0, 7.9], "bonds_at_the_saddle": "C–H 1.46 Å", "log10_prefactor": 13.8}, {"step": "CHC* + H* → CH2C*", "times": "6/5", "rev-vdW-DF2": [0.03, 0.87, 3.9, 5.5, 6.7], "r²SCAN+rVV10": [0.11, 0.86, 4.0, 5.6, 6.7], "optB88-vdW": [-0.08, 0.89, 3.7, 5.4, 6.5], "RPBE": [-0.16, 0.84, 4.2, 5.8, 6.9], "bonds_at_the_saddle": "C–H 1.34 Å", "log10_prefactor": 13.2}, {"step": "CH2C* + CN* → CH2CNC*", "times": "6/5", "rev-vdW-DF2": [0.59, 1.01, 2.3, 4.2, 5.5], "r²SCAN+rVV10": [0.79, 1.19, 0.4, 2.6, 4.2], "optB88-vdW": [0.61, 1.01, 2.4, 4.2, 5.5], "RPBE": [0.59, 0.99, 2.6, 4.4, 5.7], "bonds_at_the_saddle": "N–C 1.84 Å", "log10_prefactor": 13.1}, {"step": "CH2CNC* + H* → CH2CNHC*", "times": "16/5", "rev-vdW-DF2": [0.05, 1.23, 0.1, 2.4, 4.0], "r²SCAN+rVV10": [0.09, 1.32, -0.8, 1.6, 3.3], "optB88-vdW": [0.06, 1.27, -0.3, 2.1, 3.7], "RPBE": [0.03, 1.25, -0.1, 2.2, 3.8], "bonds_at_the_saddle": "N–H 1.42 Å", "log10_prefactor": 13.2}, {"step": "CH2CNHC* + H* → CH2CNHCH*", "times": "16/5", "rev-vdW-DF2": [-0.08, 0.69, 6.2, 7.5, 8.4], "r²SCAN+rVV10": [-0.15, 0.67, 6.4, 7.6, 8.5], "optB88-vdW": [-0.12, 0.7, 6.1, 7.4, 8.3], "RPBE": [-0.16, 0.69, 6.1, 7.4, 8.3], "bonds_at_the_saddle": "C–H 1.74 Å", "log10_prefactor": 13.5}, {"step": "CH2CNHCH* + H* → CH2CNHCH2*", "times": "16/5", "rev-vdW-DF2": [0.09, 0.6, 6.8, 8.0, 8.8], "r²SCAN+rVV10": [0.09, 0.59, 6.9, 8.0, 8.8], "optB88-vdW": [0.0, 0.62, 6.6, 7.8, 8.7], "RPBE": [-0.01, 0.6, 6.8, 7.9, 8.7], "bonds_at_the_saddle": "C–H 1.68 Å", "log10_prefactor": 13.3}, {"step": "CH2CNHCH2* + H* → CH3NHCCH2*", "times": "16/5", "rev-vdW-DF2": [-0.03, 0.81, 4.6, 6.1, 7.2], "r²SCAN+rVV10": [-0.08, 0.79, 4.8, 6.3, 7.4], "optB88-vdW": [-0.11, 0.84, 4.3, 5.9, 7.0], "RPBE": [-0.28, 0.77, 5.0, 6.4, 7.5], "bonds_at_the_saddle": "C–H 1.49 Å", "log10_prefactor": 13.2}, {"step": "CH3NHCCH2* + H* → CH3NHCHCH2*", "times": "16/5", "rev-vdW-DF2": [0.0, 0.6, 6.9, 8.1, 8.9], "r²SCAN+rVV10": [0.08, 0.64, 6.5, 7.7, 8.6], "optB88-vdW": [-0.07, 0.63, 6.7, 7.9, 8.7], "RPBE": [-0.13, 0.62, 6.7, 7.9, 8.7], "bonds_at_the_saddle": "C–H 1.70 Å", "log10_prefactor": 13.4}, {"step": "CH3NHCHCH2* → CH3NHCHCH2(g)", "times": "16/5", "rev-vdW-DF2": [1.54, 1.54, 2.2, 5.0, 6.9], "r²SCAN+rVV10": [1.71, 1.71, 0.4, 3.5, 5.6], "optB88-vdW": [1.52, 1.52, 2.5, 5.2, 7.0], "RPBE": [0.29, 0.29, 13.0, 13.1, 13.1], "log10_prefactor": 18.5}, {"step": "2 N* → N2*", "times": "2/5", "rev-vdW-DF2": [0.0, 1.95, -6.9, -3.3, -0.8], "r²SCAN+rVV10": [-0.1, 2.0, -7.4, -3.7, -1.1], "optB88-vdW": [-0.09, 1.96, -7.0, -3.4, -0.8], "RPBE": [-0.5, 1.91, -6.5, -2.9, -0.5], "bonds_at_the_saddle": "N–N 1.73 Å", "log10_prefactor": 13.9}, {"step": "N2* → N2(g)", "times": "2/5", "rev-vdW-DF2": [0.53, 0.53, 10.0, 10.9, 11.4], "r²SCAN+rVV10": [0.59, 0.59, 9.5, 10.4, 11.0], "optB88-vdW": [0.53, 0.53, 10.0, 10.9, 11.4], "RPBE": [0.09, 0.09, 13.0, 13.1, 13.1], "log10_prefactor": 15.6}, {"step": "Ni* → Ni(s)", "reaction_energy_eV": {"rev-vdW-DF2": -1.17, "r²SCAN+rVV10": -1.26, "optB88-vdW": -1.11, "RPBE": -1.05}}]}, {"dose": "(CH3)3CNH2", "sum": "2/5 (CH3)3CNH2(g) + 58/15 CCC* → 22/5 CHCC* + 1/5 N2(g)", "steps": [{"step": "(CH3)3CNH2(g) → (CH3)3CNH2*", "times": "2/5", "rev-vdW-DF2": [-1.24, 0.0, 5.0, 4.9, 4.9], "r²SCAN+rVV10": [-1.36, 0.0, 5.0, 4.9, 4.9], "optB88-vdW": [-1.33, 0.0, 5.0, 4.9, 4.9], "RPBE": [-0.2, 0.0, 2.1, 2.0, 1.9]}, {"step": "(CH3)3CNH2* → CH3C(CH2)(CH3)NH2* + H*", "times": "2/5", "rev-vdW-DF2": [0.15, 0.78, 5.6, 6.7, 7.6], "r²SCAN+rVV10": [0.03, 0.8, 5.4, 6.6, 7.5], "optB88-vdW": [0.28, 0.89, 4.5, 5.8, 6.8], "RPBE": [0.58, 1.09, 2.3, 4.0, 5.3], "bonds_at_the_saddle": "C–H 1.57 Å", "log10_prefactor": 13.6}, {"step": "CH3C(CH2)(CH3)NH2* → CH3C(CH)(CH3)NH2* + H*", "times": "2/5", "rev-vdW-DF2": [-0.29, 0.4, 10.1, 10.6, 11.0], "r²SCAN+rVV10": [-0.21, 0.48, 9.1, 9.9, 10.4], "optB88-vdW": [-0.21, 0.47, 9.3, 10.0, 10.5], "RPBE": [-0.15, 0.5, 9.0, 9.8, 10.3], "bonds_at_the_saddle": "C–H 1.59 Å", "log10_prefactor": 14.1}, {"step": "CH3C(CH)(CH3)NH2* → CH3C(C)(CH3)NH2* + H*", "times": "2/5", "rev-vdW-DF2": [-0.27, 0.38, 10.1, 10.6, 11.0], "r²SCAN+rVV10": [-0.18, 0.47, 9.1, 9.8, 10.3], "optB88-vdW": [-0.25, 0.4, 9.8, 10.4, 10.8], "RPBE": [-0.22, 0.43, 9.5, 10.1, 10.6], "bonds_at_the_saddle": "C–H 1.72 Å", "log10_prefactor": 13.9}, {"step": "CH3C(C)(CH3)NH2* → CH3C(C)CH3* + NH2*", "times": "2/5", "rev-vdW-DF2": [-0.17, 1.05, 3.0, 4.9, 6.2], "r²SCAN+rVV10": [-0.26, 1.13, 2.3, 4.2, 5.6], "optB88-vdW": [-0.18, 1.06, 2.9, 4.8, 6.1], "RPBE": [-0.16, 1.15, 2.0, 4.0, 5.4], "bonds_at_the_saddle": "C–N 2.04 Å", "log10_prefactor": 14.1}, {"step": "CH3C(C)CH3* → CH3C(C)CH2* + H*", "times": "2/5", "rev-vdW-DF2": [0.1, 0.8, 5.5, 6.7, 7.6], "r²SCAN+rVV10": [0.03, 0.86, 4.8, 6.1, 7.1], "optB88-vdW": [0.25, 0.91, 4.3, 5.7, 6.7], "RPBE": [0.45, 1.05, 2.8, 4.5, 5.7], "bonds_at_the_saddle": "C–H 1.54 Å", "log10_prefactor": 13.7}, {"step": "CH3C(C)CH2* → CH3C(C)CH* + H*", "times": "2/5", "rev-vdW-DF2": [-0.08, 0.51, 9.0, 9.7, 10.3], "r²SCAN+rVV10": [0.01, 0.57, 8.3, 9.2, 9.8], "optB88-vdW": [-0.05, 0.56, 8.4, 9.3, 9.9], "RPBE": [-0.03, 0.56, 8.4, 9.3, 9.9], "bonds_at_the_saddle": "C–H 1.70 Å", "log10_prefactor": 14.2}, {"step": "CH3C(C)CH* → CH3C(C)C* + H*", "times": "2/5", "rev-vdW-DF2": [0.1, 0.75, 6.3, 7.5, 8.4], "r²SCAN+rVV10": [0.1, 0.79, 5.8, 7.1, 8.1], "optB88-vdW": [0.15, 0.8, 5.7, 7.0, 8.0], "RPBE": [0.17, 0.84, 5.3, 6.7, 7.7], "bonds_at_the_saddle": "C–H 1.79 Å", "log10_prefactor": 14.1}, {"step": "CH3C(C)C* → CH2C(C)C* + H*", "times": "2/5", "rev-vdW-DF2": [0.69, 1.32, 0.1, 2.3, 3.9], "r²SCAN+rVV10": [0.79, 1.41, -0.8, 1.5, 3.2], "optB88-vdW": [0.71, 1.41, -0.8, 1.5, 3.2], "RPBE": [0.7, 1.55, -2.4, 0.3, 2.1], "bonds_at_the_saddle": "C–H 1.55 Å", "log10_prefactor": 13.9}, {"step": "CH2C(C)C* → CHC(C)C* + H*", "times": "2/5", "rev-vdW-DF2": [0.4, 0.95, 4.1, 5.6, 6.7], "r²SCAN+rVV10": [0.41, 0.97, 3.9, 5.4, 6.5], "optB88-vdW": [0.53, 1.09, 2.6, 4.3, 5.6], "RPBE": [0.8, 1.36, -0.3, 2.0, 3.6], "bonds_at_the_saddle": "C–H 1.80 Å", "log10_prefactor": 13.9}, {"step": "CHC(C)C* → CCC* + CH*", "times": "2/5", "rev-vdW-DF2": [-0.46, 0.53, 8.1, 9.0, 9.7], "r²SCAN+rVV10": [-0.54, 0.35, 10.0, 10.6, 11.1], "optB88-vdW": [-0.49, 0.57, 7.6, 8.7, 9.4], "RPBE": [-0.44, 0.59, 7.4, 8.5, 9.3], "bonds_at_the_saddle": "C–C 1.94 Å", "log10_prefactor": 13.7}, {"step": "CCC* → C2* + C*", "times": "4/15", "values": "as above"}, {"step": "NH2* → NH* + H*", "times": "2/5", "rev-vdW-DF2": [-0.38, 0.74, 7.2, 8.2, 9.0], "r²SCAN+rVV10": [-0.31, 0.8, 6.5, 7.7, 8.5], "optB88-vdW": [-0.32, 0.82, 6.3, 7.5, 8.3], "RPBE": [-0.23, 0.87, 5.7, 7.0, 8.0], "bonds_at_the_saddle": "N–H 1.36 Å", "log10_prefactor": 14.7}, {"step": "NH* → H* + N*", "times": "2/5", "rev-vdW-DF2": [0.29, 1.37, 0.8, 3.1, 4.7], "r²SCAN+rVV10": [0.36, 1.47, -0.3, 2.2, 3.9], "optB88-vdW": [0.32, 1.43, 0.2, 2.6, 4.3], "RPBE": [0.35, 1.4, 0.5, 2.8, 4.4], "bonds_at_the_saddle": "N–H 1.39 Å", "log10_prefactor": 15.1}, {"step": "CCC* + H* → CHCC*", "times": "4", "rev-vdW-DF2": [-0.37, 0.79, 5.3, 6.8, 7.8], "r²SCAN+rVV10": [-0.37, 0.77, 5.5, 6.9, 7.9], "optB88-vdW": [-0.42, 0.82, 5.0, 6.6, 7.6], "RPBE": [-0.49, 0.8, 5.2, 6.7, 7.7], "bonds_at_the_saddle": "C–H 1.62 Å", "log10_prefactor": 13.7}, {"step": "2 C* → C2*", "times": "2/15", "values": "as above"}, {"step": "C2* + CH* → CHCC*", "times": "2/5", "rev-vdW-DF2": [-0.22, 0.92, 3.3, 5.0, 6.2], "r²SCAN+rVV10": [-0.19, 1.01, 2.4, 4.3, 5.6], "optB88-vdW": [-0.23, 0.95, 3.0, 4.8, 6.0], "RPBE": [-0.25, 0.96, 2.9, 4.7, 5.9], "bonds_at_the_saddle": "C–C 1.94 Å", "log10_prefactor": 13.1}, {"step": "2 N* → N2*", "times": "1/5", "values": "as above"}, {"step": "N2* → N2(g)", "times": "1/5", "values": "as above"}]}]}, "competing_reactions": {"fastest_steps_of_each_reactant_and_ligand": {"Ni(Me-amd)2*": [{"step": "Ni(Me-amd)2* → Ni(CH3NC(CH3)NCH2)(Me-amd)* + H*", "values": "as above"}, {"step": "Ni(Me-amd)2* → Ni(Me-amd)* + Me-amd*", "rev-vdW-DF2": [0.27, 0.94, 5.5, 7.3, 8.5], "r²SCAN+rVV10": [0.03, 0.78, 7.2, 8.7, 9.7], "optB88-vdW": [0.16, 0.85, 6.5, 8.1, 9.2], "RPBE": [-0.67, 0.32, 12.1, 12.7, 13.1], "bonds_at_the_saddle": "Ni–N 2.97 Å", "log10_prefactor": 15.6}, {"step": "Ni(Me-amd)2* + H* → Ni(Me-amd)* + HMe-amd*", "note": "Its top is the highest of several saddles.", "rev-vdW-DF2": [0.55, 1.54, -0.5, 2.4, 4.4], "r²SCAN+rVV10": [0.49, 1.59, -1.0, 2.0, 4.0], "optB88-vdW": [0.45, 1.5, -0.1, 2.7, 4.7], "RPBE": [-0.2, 1.07, 4.5, 6.5, 7.9], "bonds_at_the_saddle": "Ni–N 1.96 Å, N–H 1.43 Å", "log10_prefactor": 15.9}, {"step": "Ni(Me-amd)2* → Ni(Me-amd)2(g)", "rev-vdW-DF2": [3.37, 3.37, -11.2, -5.0, -0.6], "r²SCAN+rVV10": [3.81, 3.81, -15.9, -8.9, -4.0], "optB88-vdW": [3.37, 3.37, -11.2, -5.0, -0.7], "RPBE": [-0.29, 0.0, 13.0, 13.1, 13.1], "log10_prefactor": 24.6}], "(CH3)3CNH2*": [{"step": "(CH3)3CNH2* → (CH3)3CNH2(g)", "rev-vdW-DF2": [1.24, 1.24, 4.8, 7.0, 8.4], "r²SCAN+rVV10": [1.36, 1.36, 3.5, 5.9, 7.5], "optB88-vdW": [1.33, 1.33, 3.9, 6.2, 7.8], "RPBE": [0.2, 0.2, 13.0, 13.1, 13.1], "log10_prefactor": 17.8}, {"step": "(CH3)3CNH2* → CH3C(CH2)(CH3)NH2* + H*", "values": "as above"}], "Me-amd*": [{"step": "Me-amd* → CH3NC(CH3)NCH2* + H*", "values": "as above"}]}, "the_precursor_alone": {"about": "One dose and purge of the precursor on the clean face at 400 °C, in rev-vdW-DF2's simulation.", "gases_given_off_less_taken_up_per_nm2": {"H2(g)": 17, "HCN(g)": 9.5, "Ni(Me-amd)2(g)": -2.4, "C2H2(g)": 0.02}, "left_on_each_nm2": {"C2*": 4.7, "C*": 0.093}, "one_of_its_routes": "Ni(Me-amd)2(g) → Ni(s) + 4 HCN(g) + 7 H2(g) + 2 C2*", "steps": [{"step": "Ni(Me-amd)2(g) → Ni(Me-amd)2*", "values": "as above"}, {"step": "Ni(Me-amd)2* → Ni(CH3NC(CH3)NCH2)(Me-amd)* + H*", "values": "as above"}, {"step": "Ni(CH3NC(CH3)NCH2)(Me-amd)* → Ni(Me-amd)* + CH3NC(CH3)NCH2*", "values": "as above"}, {"step": "Ni(Me-amd)* → Ni* + Me-amd*", "values": "as above"}, {"step": "Me-amd* → CH3NC(CH3)NCH2* + H*", "values": "as above"}, {"step": "CH3NC(CH3)NCH2* → CH3NC(CH3)NCH* + H*", "times": "2", "values": "as above"}, {"step": "CH3NC(CH3)NCH* → CH3NC(CH3)NC* + H*", "times": "2", "values": "as above"}, {"step": "CH3NC(CH3)NC* → CH2NC(CH3)NC* + H*", "times": "2", "values": "as above"}, {"step": "CH2NC(CH3)NC* → CHNC(CH3)NC* + H*", "times": "2", "values": "as above"}, {"step": "CHNC(CH3)NC* → CNC(CH3)NC* + H*", "times": "2", "values": "as above"}, {"step": "CNC(CH3)NC* → CNC(CH2)NC* + H*", "times": "2", "values": "as above"}, {"step": "CNC(CH2)NC* → CH2CNC* + CN*", "times": "2", "values": "as above"}, {"step": "CH2CNC* → CH2C* + CN*", "times": "2", "rev-vdW-DF2": [-0.59, 0.42, 9.3, 10.0, 10.6], "r²SCAN+rVV10": [-0.79, 0.41, 9.4, 10.2, 10.7], "optB88-vdW": [-0.61, 0.4, 9.5, 10.2, 10.7], "RPBE": [-0.59, 0.4, 9.5, 10.3, 10.8], "bonds_at_the_saddle": "N–C 1.84 Å", "log10_prefactor": 13.7}, {"step": "CH2C* → CHC* + H*", "times": "2", "rev-vdW-DF2": [-0.03, 0.84, 5.4, 6.7, 7.6], "r²SCAN+rVV10": [-0.11, 0.75, 6.3, 7.5, 8.3], "optB88-vdW": [0.08, 0.96, 4.1, 5.6, 6.7], "RPBE": [0.16, 1.01, 3.6, 5.2, 6.4], "bonds_at_the_saddle": "C–H 1.34 Å", "log10_prefactor": 14.1}, {"step": "CHC* → C2* + H*", "times": "2", "rev-vdW-DF2": [0.51, 1.3, 1.0, 3.1, 4.7], "r²SCAN+rVV10": [0.42, 1.28, 1.2, 3.3, 4.8], "optB88-vdW": [0.53, 1.35, 0.4, 2.6, 4.2], "RPBE": [0.57, 1.35, 0.4, 2.7, 4.3], "bonds_at_the_saddle": "C–H 1.46 Å", "log10_prefactor": 14.5}, {"step": "CN* + H* → HCN*", "times": "4", "rev-vdW-DF2": [-0.07, 1.0, 3.3, 5.2, 6.5], "r²SCAN+rVV10": [0.06, 1.1, 2.3, 4.3, 5.7], "optB88-vdW": [-0.07, 1.02, 3.1, 5.0, 6.3], "RPBE": [-0.09, 1.0, 3.3, 5.2, 6.5], "bonds_at_the_saddle": "C–H 1.66 Å", "log10_prefactor": 13.9}, {"step": "HCN* → HCN(g)", "times": "4", "rev-vdW-DF2": [1.7, 1.7, -0.9, 2.2, 4.3], "r²SCAN+rVV10": [1.92, 1.92, -3.2, 0.3, 2.7], "optB88-vdW": [1.55, 1.55, 0.7, 3.5, 5.4], "RPBE": [0.83, 0.83, 8.3, 9.8, 10.8], "log10_prefactor": 17.1}, {"step": "2 H* → H2*, with no saddle by assumption", "times": "7", "note": "Many starts of H2* fell apart as they relaxed on the learned potential PET-MAD, so the simulation lets it split and rejoin with no saddle, beside any path that has one. DFT didn't test that.", "reaction_energy_eV": {"rev-vdW-DF2": 0.82, "r²SCAN+rVV10": 0.85, "optB88-vdW": 0.79, "RPBE": 0.76}}, {"step": "H2* → H2(g)", "times": "7", "rev-vdW-DF2": [0.26, 0.26, 11.8, 12.2, 12.4], "r²SCAN+rVV10": [0.35, 0.35, 10.9, 11.4, 11.7], "optB88-vdW": [0.2, 0.2, 12.5, 12.7, 12.9], "RPBE": [0.0, 0.0, 13.0, 13.1, 13.1], "log10_prefactor": 14.4}, {"step": "Ni* → Ni(s)", "values": "as above"}]}, "by_thermodynamics": {"about": "Each reactant's most favourable overall reaction by itself or with the film, whatever its rate, among the calculated solids and this network's gases, by rev-vdW-DF2's free energy at 300 °C.", "Ni(Me-amd)2": {"reaction": "Ni(Me-amd)2(g) → Ni(s) + 7/2 C(s) + 2 N2(g) + 9/2 CH4(g)", "electronic energy, and free energy at 200, 300 and 400 °C with each gas at 1 bar, in eV": {"rev-vdW-DF2": [-3.62, -7.42, -8.11, -8.79], "r²SCAN+rVV10": [-3.66, -7.45, -8.15, -8.83], "optB88-vdW": [-3.75, -7.54, -8.24, -8.92], "RPBE": [-4.39, -8.19, -8.88, -9.56]}, "agreement": "The functionals agree on the sign at 300 °C, where they differ by up to 0.77 eV, or 9% of its mean size."}, "(CH3)3CNH2": {"reaction": "(CH3)3CNH2(g) → 5/4 C(s) + 1/2 N2(g) + 11/4 CH4(g)", "electronic energy, and free energy at 200, 300 and 400 °C with each gas at 1 bar, in eV": {"rev-vdW-DF2": [-0.53, -2.19, -2.48, -2.77], "r²SCAN+rVV10": [-0.49, -2.15, -2.44, -2.73], "optB88-vdW": [-0.62, -2.29, -2.58, -2.87], "RPBE": [-0.92, -2.58, -2.88, -3.17]}, "agreement": "The functionals agree on the sign at 300 °C, where they differ by up to 0.44 eV, or 17% of its mean size."}}, "decomposition_in_the_gas": {"method": "Single points in Gaussian bases in our DFT code, on PBE0-D3(BJ) structures, for the single steps that a search with the learned potential OrbMol-v2 found likeliest. Saddles have transition-state theory's rates, and bonds that break without one a ceiling, from rejoining at every collision. The rates are for 10 Pa of the vapour in 100 Pa of N2, and are forward ones alone, so less is lost where the products rejoin. Surfaces, chains and routes of several steps aren't counted, and can be far faster. Against 5 measured rates of silanes' and aluminium alkyls' eliminations at high pressure, the rates were off by a mean factor of 18.1 in ωB97M-V, 19.8 in PBE0-D3(BJ) and 86.0 in r²SCAN-D4. As free-energy barriers, in ωB97M-V, 8 differences between them of over 0.2 eV (0.68 on average) were 29% off, and 100% had the right sign. So ωB97M-V missed our pass mark (tenfold, with differences under 50% off and 85% right in sign). No transition metal's rate was checked, nor the slowing at low pressure. These rates aren't in the simulation.", "Ni(Me-amd)2": {"fastest_at_400_°C": "Ni(Me-amd)2 → NiH(Me-amd) + CH3NC(CH3)NCH2", "doubts": ["Some of these results are doubtful; see the notes after them."], "log10 of a ceiling on the calculated channels' forward rate per second at 200, 300 and 400 °C": {"ωB97M-V": [-7.4, -2.3, 1.3], "PBE0-D3(BJ)": [-8.8, -3.4, 0.4], "r²SCAN-D4": [-7.5, -3.5, -0.3], "ωB97M(2)": [-10.5, -4.7, -1.8], "CCSD(T)": [-9.3, -5.1, -1.8]}, "notes_on_the_results": {"doubts": ["The fastest channel, Ni(Me-amd)2 → NiH(Me-amd) + CH3NC(CH3)NCH2, needs a change of spin, so its real rate may be lower by many powers of ten.", "ωB97M-V's energy of Ni(Me-amd)2 → NiH(Me-amd) + CH3NC(CH3)NCH2 is 43 kJ/mol below CCSD(T)'s 326 (both electronic), so the main value is unsure.", "The energy of Ni(Me-amd)2 → NiH(Me-amd) + CH3NC(CH3)NCH2 by ωB97M(2) lies 43 kJ/mol outside the other functionals' 283 to 305 (all electronic). Either side may be wrong."]}}, "(CH3)3CNH2": {"fastest_at_400_°C": "(CH3)3CNH2 → CH3C(CH3)NH2 + CH3", "log10 of a ceiling on the calculated channels' forward rate per second at 200, 300 and 400 °C": {"ωB97M-V": [-17.9, -11.6, -7.0], "PBE0-D3(BJ)": [-16.1, -9.9, -5.6], "r²SCAN-D4": [-13.8, -7.9, -3.9], "ωB97M(2)": [-18.6, -12.3, -7.6], "CCSD(T)": [-18.3, -11.8, -7.1]}}}}, "simulated_growth": {"about": "Simulated every 25 °C. Growth is the metal's atoms a nm² in the last cycle, and counts from 0.15. It's unlimited, as in chemical vapour deposition, if it's over 30 or if a dose of the precursor by itself still deposits over a quarter as much after 200 to 1,900 s of it, on the shared steps, which lack any traps or routes that this cycle's add. That deposit may then still be changing, by tenfold or more. What one reactant deposits otherwise is named at about that share, and etching is a net loss of the metal. Such rates assume an endless supply of gas. Self-limited growth needn't be saturated, since the cycle may clear the residues that stop a reactant by itself. A window is where growth is self-limited, the metal's share of the deposit is within 9 at.% of the film's, the precursor doesn't go on depositing with its residues, and no foreign solid is named. One is named only if it's favoured at the end of every dose (in unlimited growth, of the precursor's), among the elements and the incomplete set of compounds, nearly all binary, that were calculated. The face also has to hold over one atom a nm² of each of its foreign elements, even if only in whole ligands, so a solid may be favoured within a window too. Of several, the one that gains most for each of its atoms is named, though another may be more stable. All four functionals put every checked deposition from a halide, a carbonyl or RuO4 too far uphill, by about half of its enthalpy's mean size, so a lack of growth, or etching, may be false even where they agree.", "doubt": "The precursor's carbon has no sink in the model's main runs, so any that stays shuts the face, and limits the growth by assumption. A lack of deposition by the precursor alone, or a window's upper end, is therefore no sign that it's stable. In the other limit, if its carbon can also become graphite with no barrier, which may be too easy, the precursor alone first goes on depositing at 300 °C in rev-vdW-DF2. Only bare C atoms and chains become graphite, so any other fragments can jam the face, and delay that by over 100 K.", "rev-vdW-DF2": {"outcomes": {"50 to 650 °C": "no growth of Ni, with solid C favoured"}, "°C": [100, 150, 200, 250, 300, 350, 400], "Ni in a cycle": [0, 0, 0, 0, 0, 0, 0], "Ni from the precursor alone, with no sink for its carbon": [0, 0, 0, 0, 0, 0, 0], "Ni from the precursor alone, if its residues can form solids, and its carbon graphite, with no barrier": [0, 0, 0, 0.014, 0.46, 2.5, 13], "C left in broken ligands by its first dose": [12, 12, 12, 12, 11, 7.5, 9.5], "at_400_°C_where_the_cycles_give_no_growth": {"left_on_each_nm2": {"CCC*": 5.3}}}, "r²SCAN+rVV10": {"outcomes": {"50 to 650 °C": "no growth of Ni, with solid C favoured"}, "°C": [100, 150, 200, 250, 300, 350, 400], "Ni in a cycle": [0, 0, 0, 0, 0, 0, 0], "Ni from the precursor alone, with no sink for its carbon": [0, 0, 0, 0, 0, 0, 0], "Ni from the precursor alone, if its residues can form solids, and its carbon graphite, with no barrier": [0, 0, 0, 0.0083, 0.18, 1.8, 8.4], "C left in broken ligands by its first dose": [15, 15, 15, 14, 12, 9.0, 9.4], "at_400_°C_where_the_cycles_give_no_growth": {"left_on_each_nm2": {"CCC*": 5.3}, "most_limiting_step": "None was confirmed. Making C* + N* → CN* ten times faster both ways raises the growth a few cycles later from 2.1e-08 to 6.2e-08, the most of 1 tried that pile up no residue, but that gain fades. Over the last 20 of 200 more cycles the mean growth is about 0 with that haste, and about 0 without. No other step was followed so long."}}, "optB88-vdW": {"outcomes": {"50 to 650 °C": "no growth of Ni, with solid C favoured"}, "°C": [100, 150, 200, 250, 300, 350, 400], "Ni in a cycle": [0, 0, 0, 0, 0, 0, 0], "Ni from the precursor alone, with no sink for its carbon": [0, 0, 0, 0, 0.017, 0, 0], "Ni from the precursor alone, if its residues can form solids, and its carbon graphite, with no barrier": [0, 0, 0, 0.0057, 0.35, 2.0, 8.5], "C left in broken ligands by its first dose": [12, 12, 12, 12, 11, 7.1, 9.4], "at_400_°C_where_the_cycles_give_no_growth": {"left_on_each_nm2": {"CCC*": 5.3}}}, "RPBE": {"outcomes": {"50 to 575 °C": "no growth of Ni", "600 to 650 °C": "no growth of Ni, with solid C favoured"}, "°C": [100, 150, 200, 250, 300, 350, 400], "Ni in a cycle": [0, 0, 0, 0, 0, 0, 0], "Ni from the precursor alone, with no sink for its carbon": [0, 0, 0, 0, 0, 0, 0], "Ni from the precursor alone, if its residues can form solids, and its carbon graphite, with no barrier": [0, 0, 0, 0, 0, 0, 0], "C left in broken ligands by its first dose": [0, 0, 0, 0, 0, 0, 0], "at_400_°C_where_the_cycles_give_no_growth": {"left_on_each_nm2": {}}}, "rev-vdW-DF2, if every adsorbate crowds every other": {"50 to 650 °C": "no growth of Ni, with solid C favoured"}}, "one_simulated_cycle": {"about": "Cycle 100 of rev-vdW-DF2's simulation at 400 °C, on each nm². Only the largest amounts are given.", "doses": [{"dose": "Ni(Me-amd)2", "gases_given_off_less_taken_up": {}, "left_after_its_purge": {"CCC*": 5.3}}, {"dose": "(CH3)3CNH2", "gases_given_off_less_taken_up": {}, "left_after_its_purge": {"CCC*": 5.3}}]}, "simulated_window_up_to_400_°C": {"rev-vdW-DF2": "none", "r²SCAN+rVV10": "none", "optB88-vdW": "none", "RPBE": "none", "agreement": "No functional has one.", "rev-vdW-DF2, if every adsorbate crowds every other": "none"}}